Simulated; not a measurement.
{"formula": "BaCuF6", "space_group": "R-3m", "property": "lattice thermal conductivity", "of": {"temperature_K": 300}, "method": {"name": "harmonic phonons by finite displacements in r²SCAN", "program": "Our DFT code for the forces and phonopy 4.13 for the interpolation, with our own scripts for the force constants and sums", "known_error": "In our tests of r²SCAN, 11 of 136 crystals with a measured structure had an imaginary mode, and in 7 crystals whose lowest mode was at 20i to 73i cm⁻¹, VASP's lay within 9 cm⁻¹ of it."}, "notes": ["The electrons are smeared by 0.15 eV, which weakens any anomaly that comes from the Fermi surface.", "The k-points can move a metal's low modes far: in our tests a denser mesh raised one by half in one metal, and made a large imaginary one real in another.", "The spectrum is that of this magnetic state, and weak moments that the real metal lacks could hide an instability.", "Wavevectors q are in the reciprocal axes of the conventional cell. After ≡ comes the shortest equivalent one.", "The remaining notes are on the crystal's structure and ground state.", "Without a U, r²SCAN can turn an insulating oxide or halide with moments into a metal.", "r²SCAN can give a metal moments that are too large, or that the real one lacks, and can choose the wrong order."], "caution": "Some of these results are doubtful; see the notes after them.", "values": {"conductivity_W_per_m_K": null}, "structure": {"cell": {"a": 7.373, "c": 6.968}, "sites": [["Ba", "3a", 0, 0, 0], ["Cu", "3b", 0, 0, 0.5], ["F", "18h", 0.114, 0.886, 0.6572]], "relaxed_in": "r²SCAN", "starting_structure": "a calculated one, made by putting other elements into a structure from the Materials Project or the Crystallography Open Database and relaxing it with the learned potential PET-OMat"}, "ground_state": {"method": "r²SCAN", "program": "our DFT code", "energy_above_hull_meV_per_atom": 11, "magnetic_order": "ferromagnetic", "kind_of_order_is_decided_in_this_method": false}, "notes_on_the_results": {"notes": ["No conductivity was calculated, since the Boltzmann equation needs every phonon to be real.", "The imaginary modes weren't calculated again with more k-points, although too few can make one where the bands are steep.", "There are imaginary modes at 4 of the 4 wavevectors that were calculated. The lowest calculated mode is 251i cm⁻¹ at q = (0, 1/2, 1) ≡ (1/2, 1/2, 0). It has 100% of its kinetic energy on F. F moves furthest. So in r²SCAN the crystal would distort at 0 K, but that functional can invent such a mode in a magnetic metal. In our test it gave a stable ferromagnet (hcp Co) a mode of about 250i cm⁻¹ in two codes, where PBEsol has a real one at 266 cm⁻¹.", "The remaining notes are on the crystal's structure and ground state.", "The magnetic order is undecided, since the lowest states are too close to rank with confidence.", "The Cu ions lie on a symmetry axis and, by a rough count from the net moment, may have their d level partly filled. Uniform strains that split it led to no clearly lower state, but no run started from a Jahn–Teller distortion that alternates from ion to ion. So r²SCAN could have missed a gap that needs such a distortion, or an order of the orbitals or charges."]}, "run_times": {"this_property": ["Our DFT code, r²SCAN single point, 28 runs (spin-polarised): from 12 s (8 atoms, 10×10×10 k-mesh) to 1.7 min (16 atoms, 500 k-points) on 16 vCPUs (AMD EPYC), summing to 31 min.", "phonopy, phonon spectrum and thermal properties from given force constants (8 atoms): 2 s on 4 vCPUs (Intel Xeon).", "phonopy, phonon density of states from given force constants (8 atoms): 2 s on 4 vCPUs (Intel Xeon).", "Together these used 8.2 vCPU-hours."]}}